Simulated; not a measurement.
{"subject": "Segregation of Cu in place of Al to the coincidence interface of Al3Sc(111) with Ru(0001)", "series": ["Guests in place of Al at the coincidence interface of Al3Sc(111) with Ru(0001), in which the guest changes", "Cu in place of Al at the interfaces of Al3Sc (L12), in which the other material or the faces that meet changes"], "method": "Plane-wave PAW r²SCAN, at a cutoff of 450 eV, with no spin–orbit coupling, zero-point energy or entropy. The periodic cell has 124 sites and one guest for every 0.87 nm² of the interface, 10.0 Å from its images. Its size is fixed, and its second interface, whose atoms are held, is 14.1 Å away across the Al3Sc. The learned potential PET-MAD proposed forms at the interface from 48 starts. r²SCAN relaxed 7 of those forms, mostly the likeliest to be lowest. The perfect crystal, in a cell of 108 sites, was searched likewise. Throughout, the perfect crystal included, the guest replaces one Al atom. It may prefer another sort of site, which isn't compared here. A guest beside a vacancy wasn't tried, and a large one may lie lower there. Nor was it tried on the sites of the Ru or inside that, where it may lie lower. Relaxations ran to 0.015 eV/Å, looser than the program's default, on 4 k-points with a Gaussian smearing of 0.25 eV. Each energy is a single point on 27 k-points, at a smearing of 0.15 eV, with a search for lower electronic states, extrapolated to no smearing. In those the program solves a few k-points and interpolates to the rest, which isn't its default, and the search's trials take a coarser mesh. The other cells' meshes are about as dense. The other methods are such single points on r²SCAN's lowest structures, scaled to their own volume of Al3Sc: PBEsol (360 eV, lengths × 0.9961) and RPBE (360 eV, lengths × 1.0128). Neighbours are an element's atoms up to 1.25 times as far as its nearest. A segregation energy is a form's energy less that of the guest's lowest form in the perfect crystal, so a negative one means that the interface binds it. Whether the guest would dissolve or precipitate isn't tested.", "known_errors": "In our tests on 6 cases at interfaces, twice the area moved the lowest segregation energy by 0.04 eV on average (8% of the mean size, and at most 0.11 eV), and the change in the work of separation by 0.07 eV on average (8% of the mean size, and at most 0.18 eV). Harder searches on other potentials found a form over 0.05 eV lower, in the bulk or at the interface, in none of 20 random cases, and on the faces in 4 of 20. None of those tests had a compound wire or SiO2. ", "lab_check": "Too few measurements could be compared to pass or fail our segregation energies at interfaces. Against the only one, a loosely measured enthalpy at Al's interface with Al₂O₃, r²SCAN bound the guest too weakly, by 57% of the measured size.", "clean_interface": {"method": "r²SCAN", "surface_cells_of_wire_and_partner": [3, 13], "angle_between_their_shortest_lattice_vectors_deg": 16.1, "wire_strain_percent": 0, "partner_principal_strains_percent": [2.7, 2.7], "wire_thickness_A": 14.1, "partner_thickness_A": 8.5, "wire_atoms_in_a_full_layer": 12, "wire_atoms_added_at_the_interface": 0, "wires_outer_layers": [{"atoms": 12, "spacing_from_the_partners_first_layer_A": 2.17}], "pairs_across_the_interface": {"Al-Ru": {"shortest_A": 2.42, "within_3.2_A": {"pairs_per_nm2": 31.1, "mean_A": 2.71}}, "Sc-Ru": {"shortest_A": 2.45, "within_3.79_A": {"pairs_per_nm2": 15.0, "mean_A": 3.11}}}, "work_of_separation_J_m2": 3.97, "work_of_parting_one_layer_within_the_wire_J_m2": 2.54, "found_by": "learned potentials' searches over translations and the number of the wire's formula units, with the lowest forms relaxed in r²SCAN. The orientation and termination were chosen, and the interface was kept sharp."}, "in_the_perfect_crystal": [{"form": "in place of Al", "r²SCAN": {"site_without_the_guest": {"neighbours": "4 Sc at a mean 2.89 Å and 8 Al at a mean 2.89 Å", "Voronoi_volume_A3": 17.1}, "guest_to_neighbours_A": {"Al": [2.82, 2.82, 2.82, 2.82, 2.82, 2.82, 2.82, 2.82], "Sc": [2.92, 2.92, 2.92, 2.92]}, "guest_Voronoi_volume_A3": 16.4, "largest_move_of_the_host_A": 0.07, "guest_Bader_charge_e": -0.93}}], "at_the_interface": [{"form": "in place of Al, 3.5 Å from the plane", "such_places_per_nm2": 3.46, "r²SCAN": {"site_without_the_guest": {"neighbours": "4 Sc at a mean 2.86 Å and 8 Al at a mean 2.92 Å", "Voronoi_volume_A3": 17.1}, "guest_to_neighbours_A": {"Al": [2.78, 2.78, 2.8, 2.86, 2.87, 2.88, 2.91, 2.94], "Sc": [2.85, 2.86, 2.9, 2.91]}, "guest_Voronoi_volume_A3": 16.6, "largest_move_of_the_host_A": 0.09, "guest_Bader_charge_e": -0.94, "segregation_energy_eV": 0.14}}, {"form": "in place of Al, 3.5 Å from the plane", "such_places_per_nm2": 3.46, "r²SCAN": {"site_without_the_guest": {"neighbours": "8 Al at a mean 2.91 Å and 4 Sc at a mean 2.89 Å", "Voronoi_volume_A3": 17.3}, "guest_to_neighbours_A": {"Al": [2.78, 2.8, 2.8, 2.82, 2.83, 2.83, 2.83, 3.04], "Sc": [2.9, 2.91, 2.92, 2.93]}, "guest_Voronoi_volume_A3": 16.6, "largest_move_of_the_host_A": 0.11, "guest_Bader_charge_e": -0.95, "segregation_energy_eV": 0.16}}, {"form": "in place of Al, 3.5 Å from the plane (the roomiest site)", "such_places_per_nm2": 3.46, "r²SCAN": {"site_without_the_guest": {"neighbours": "8 Al at a mean 2.92 Å and 4 Sc at a mean 2.90 Å", "Voronoi_volume_A3": 17.5}, "guest_to_neighbours_A": {"Al": [2.77, 2.78, 2.8, 2.8, 2.81, 2.82, 3.01, 3.04], "Sc": [2.87, 2.91, 2.93, 2.98]}, "guest_Voronoi_volume_A3": 16.8, "largest_move_of_the_host_A": 0.12, "guest_Bader_charge_e": -0.94, "segregation_energy_eV": 0.19}}, {"form": "in place of Al, 1.1 Å from the plane", "such_places_per_nm2": 3.46, "r²SCAN": {"site_without_the_guest": {"neighbours": "3 Ru at a mean 2.71 Å, 6 Al at a mean 2.90 Å and 3 Sc at a mean 2.96 Å", "Voronoi_volume_A3": 16.5}, "guest_to_neighbours_A": {"Al": [2.54, 2.64, 2.7, 2.74, 2.88, 3.07], "Ru": [2.55, 2.96], "Sc": [2.87, 2.9, 2.92]}, "guest_Voronoi_volume_A3": 15.7, "largest_move_of_the_host_A": 0.36, "guest_Bader_charge_e": -0.87, "segregation_energy_eV": 0.25}}, {"form": "in place of Al, 1.0 Å from the plane", "such_places_per_nm2": 3.46, "r²SCAN": {"site_without_the_guest": {"neighbours": "3 Ru at a mean 2.69 Å, 6 Al at a mean 2.95 Å and 3 Sc at a mean 2.89 Å", "Voronoi_volume_A3": 16.4}, "guest_off_that_site_A": 0.42, "guest_to_neighbours_A": {"Ru": [2.54, 3.13], "Al": [2.62, 2.67, 2.7, 2.71, 2.88, 3.01], "Sc": [2.76, 2.89, 2.91]}, "guest_Voronoi_volume_A3": 15.7, "largest_move_of_the_host_A": 0.42, "guest_Bader_charge_e": -0.92, "segregation_energy_eV": 0.36}}, {"form": "in place of Al, 1.0 Å from the plane (the tightest site)", "such_places_per_nm2": 3.46, "r²SCAN": {"site_without_the_guest": {"neighbours": "3 Ru at a mean 2.74 Å, 6 Al at a mean 2.92 Å and 3 Sc at a mean 2.93 Å", "Voronoi_volume_A3": 16.2}, "guest_to_neighbours_A": {"Al": [2.48, 2.56, 2.71, 2.76, 2.99], "Ru": [2.66, 2.69, 3.22], "Sc": [2.83, 2.91, 2.91]}, "guest_Voronoi_volume_A3": 15.5, "largest_move_of_the_host_A": 0.19, "guest_Bader_charge_e": -0.96, "segregation_energy_eV": 0.37}}], "lowest_form": {"segregation_energy_eV": {"r²SCAN": 0.14, "PBEsol": 0.15, "RPBE": 0.15}, "agreement": "The methods agree on the sign. In r²SCAN, PBEsol and RPBE the guest prefers the bulk. They span 0.01 eV, or 7% of the largest."}, "cohesion": {"method": "The cell is parted between its two materials by 13 Å of vacuum, with a dipole correction, and relaxed. The change in the work of separation is the guest's energy on the faces less that in its lowest form at the interface (Rice and Wang's measure), so a positive one strengthens it and a negative one embrittles it. This is ideal brittle parting, with no plasticity, and it matters only as far as the guest gathers there. r²SCAN relaxed 2 of the potential's forms on the faces. The two materials stay joined at the cell's second interface.", "lab_check": "This sort missed its lab check, of the sign of a guest's effect on adhesion. With the guest in the lowest form that counted on either face, r²SCAN (in some cases r²SCAN+rVV10) had the right sign in 12 of 13 cases where it lowers a measured adhesion, and in 6 of 11 where it raises one (3 of 11 before we found values on oxides' faces unsound, and stopped counting them). With the guest kept on the wire's face those were 9 of 13 and 9 of 11. Most of the measurements are loose, and a bare face can be far more reactive than a real one.", "doubts": ["Some of these results are doubtful; see the notes after them."], "with_the_guest_on_the_face_of_the_wire": {"form": "in place of Al, 2.5 Å beneath the outermost plane of the face of Al3Sc", "r²SCAN": {"site_without_the_guest": {"neighbours": "8 Al at a mean 2.92 Å and 4 Sc at a mean 2.88 Å", "Voronoi_volume_A3": 17.3}, "guest_to_neighbours_A": {"Al": [2.79, 2.8, 2.83, 2.83, 2.86, 2.87, 2.88, 2.89], "Sc": [2.89, 2.91, 2.92, 2.94]}, "guest_Voronoi_volume_A3": 16.6, "largest_move_of_the_host_A": 0.13, "guest_Bader_charge_e": -0.94, "change_in_work_function_eV": -0.02, "segregation_energy_eV": 0.48}, "change_in_work_of_separation_eV_per_guest": {"r²SCAN": 0.34, "PBEsol": 0.32, "RPBE": 0.32}, "at_this_coverage": {"r²SCAN": {"J_m2": 0.06, "percent_of_the_clean_work": 1.6}}, "agreement": "The methods agree on the sign. In r²SCAN, PBEsol and RPBE it raises the work of this parting, which may not be the easiest. They span 0.02 eV, or 6% of the largest."}, "with_the_guest_on_the_face_of_the_other_material": "No form there counted, so there's no value, though that parting may be the easier one.", "notes_on_the_results": {"doubts": ["The clean Al3Sc parts more easily within itself, so this isn't where the joint would break, and its own atoms may also gain by staying on the other face."]}}, "structure": {"about": "The lowest form at the interface, relaxed in r²SCAN, in Å, from the guest outwards. The interface is normal to z.", "cell": [[8.669, 5.005, 0.0], [-8.669, 5.005, 0.0], [0.0, 0.0, 22.54]], "atoms": "Cu 0.00 0.00 0.00; Al 1.37 0.59 2.35; Al 1.39 -2.41 0.00; Al 2.80 -0.02 -0.02; Sc -1.49 0.83 2.28; Sc 1.38 2.50 -0.02; Al -0.04 1.64 -2.35; Al -1.46 -0.81 -2.33; Al -1.46 2.49 -0.03; Sc -1.52 -2.47 -0.01; Sc 1.42 -0.84 -2.40; Al -2.91 0.01 -0.04; Al -0.02 -1.66 2.43; Al 2.83 1.67 -2.38; Al -0.05 -3.31 -2.38; Al -0.05 3.35 2.45; Al -2.95 1.69 -2.40; Al -3.15 -1.52 2.40; Al 3.08 -1.82 2.44; Ru -0.35 -0.28 4.52; Al 2.59 3.23 2.44; Al -1.47 -3.88 2.45; Sc 4.28 0.85 2.31; Al 4.25 2.51 -0.02; Sc 1.40 -4.16 2.28; Al 4.29 -0.83 -2.38; Al 2.85 -3.33 -2.39; Sc 4.33 -2.49 -0.02; Al 1.39 4.17 -2.39; Al 1.40 0.85 -4.74; Al -0.04 -1.67 -4.75; Sc -1.49 0.84 -4.74; Sc -4.38 -0.83 -2.38; Al -4.39 0.83 2.45; Ru 1.67 1.65 4.57; Ru 2.21 -1.00 4.55; Ru -1.10 2.37 4.53; Ru -3.03 0.40 4.53; Ru 0.24 -3.06 4.54; Ru -2.37 -2.33 4.59; Al 5.74 0.03 -0.02; Al 2.85 -1.67 -4.76; Al -0.04 3.34 -4.75; Al -2.92 -1.67 -4.73; Al -5.82 -0.01 -0.02; Ru 1.01 4.28 4.55; Al 5.74 1.68 -2.38; Sc 4.29 0.84 -4.76; Ru 4.28 0.83 4.76; Al 2.84 3.34 -4.75; Sc 1.40 -4.17 -4.77; Al -4.38 0.84 -4.75; Al 5.97 -1.54 2.40; Ru 0.07 1.23 6.62; Ru 0.70 -1.51 6.64; Ru -4.94 -1.48 4.55; Ru -1.93 -0.72 6.62; Ru 4.88 -1.85 4.58; Al -0.05 0.03 -7.11; Ru 2.69 0.45 6.70; Ru -2.62 1.99 6.63; Ru -5.73 1.27 4.55; Ru -1.26 -3.45 6.66; Sc 7.18 -0.83 -2.37; Al 5.73 -1.67 -4.74; Ru 2.10 3.17 6.65; Al 2.86 0.02 -7.12; Al -1.51 2.49 -7.10; Al -2.91 -0.01 -7.10; Sc 1.41 2.53 -7.13; Sc -1.48 -2.52 -7.12; Al 1.40 -2.51 -7.14; Ru -0.56 3.90 6.64; Ru 3.35 -2.23 6.65; Ru 1.39 -4.17 6.66; Ru -4.62 0.10 6.64; Ru -3.92 -2.61 6.70; Ru 6.90 -0.04 4.55; Al 8.59 0.03 -0.02; Ru 5.41 -0.36 6.70; Al 7.18 0.84 -4.75; Al 4.30 2.49 -7.11; Sc 4.27 -2.50 -7.13; Ru -0.40 -0.34 8.68; Ru 1.62 1.62 8.73; Ru -1.02 2.36 8.68; Ru 2.22 -1.11 8.73; Al 5.71 0.01 -7.11; Ru -3.05 0.48 8.68; Al -5.83 0.00 -7.14; Ru 0.27 -3.04 8.73; Ru -2.37 -2.26 8.73; Sc 1.46 -0.73 -9.43; Al -1.33 -0.83 -9.49; Al -0.13 1.81 -9.49; Ru 4.28 0.83 8.73; Ru 0.98 4.30 8.73; Al -3.02 1.52 -9.49; Al 0.03 -3.27 -9.62; Ru -5.04 -1.42 8.73; Al 2.83 1.75 -9.63; Ru 4.93 -1.86 8.73; Sc -4.32 -0.95 -9.43; Ru -5.74 1.24 8.73; Al 4.22 -0.89 -9.63; Al 1.30 4.21 -9.62; Ru 0.12 1.12 10.74; Ru -2.05 -0.70 10.74; Ru 0.57 -1.52 10.84; Ru 2.74 0.42 10.80; Ru 7.00 0.02 8.73; Al 8.62 0.01 -7.14; Ru -2.55 2.08 10.74; Al -5.81 1.56 -9.62; Al 5.81 1.64 -9.63; Ru -1.32 -3.45 10.80; Ru 2.13 3.12 10.80; Ru -0.49 3.79 10.84; Ru 3.38 -2.18 10.80; Ru 1.40 -4.17 10.88; Ru -4.56 0.23 10.84; Sc 7.05 -0.83 -9.43; Ru -3.97 -2.63 10.80; Ru 5.42 -0.29 10.80"}, "run_times": ["relaxations with the learned potential PET-MAD, which propose the guest's sites, 3 runs (108 to 124 atoms): 56 to 218 s each on 16 vCPUs (AMD EPYC, Intel Xeon).", "r²SCAN relaxation, 16 runs (108 to 124 atoms): 72 to 752 s each on 8 vCPUs (AMD EPYC, AMD EPYC 9755, Intel Xeon).", "r²SCAN single point, with a search for lower electronic states, in the DFT code, 2 runs (108 atoms): 221 to 352 s each on 8 vCPUs (AMD EPYC).", "PBEsol stresses of the perfect crystal, for its lattice, in the DFT code (4 atoms): 5 s on 16 vCPUs (AMD EPYC).", "PBEsol single point, with a search for lower electronic states, in the DFT code, 2 runs (108 atoms): 75 to 89 s each on 8 vCPUs (AMD EPYC).", "RPBE stresses of the perfect crystal, for its lattice, in the DFT code (4 atoms): 5 s on 16 vCPUs (AMD EPYC).", "RPBE single point, with a search for lower electronic states, in the DFT code, 2 runs (108 atoms): 71 to 100 s each on 8 vCPUs (AMD EPYC).", "r²SCAN single point, with a search for lower electronic states, in the DFT code, 9 runs (124 atoms): 446 to 941 s each on 16 vCPUs (AMD EPYC, Intel Xeon).", "PBEsol single point, with a search for lower electronic states, in the DFT code (124 atoms): 18 s on one H100.", "PBEsol single point, with a search for lower electronic states, in the DFT code, 2 runs (124 atoms): 132 to 478 s each on 16 vCPUs (AMD EPYC, Intel Xeon).", "RPBE single point, with a search for lower electronic states, in the DFT code (124 atoms): 21 s on one H100.", "RPBE single point, with a search for lower electronic states, in the DFT code, 2 runs (124 atoms): 222 to 512 s each on 16 vCPUs (AMD EPYC).", "r²SCAN single point, with a search for lower electronic states, in the DFT code (124 atoms): 45 s on one H200.", "PBEsol single point, with a search for lower electronic states, in the DFT code (124 atoms): 22 s on one H200.", "RPBE single point, with a search for lower electronic states, in the DFT code (124 atoms): 21 s on one H200."]}